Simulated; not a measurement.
{"material": "amorphous SiO₂/largely crystalline HfO₂ with an oxide layer of Ga, at 10.9×10¹⁴ cations/cm²", "family": "thinner and thicker dipole layers between amorphous silica and largely crystalline hafnia", "design": {"dopant": "Ga", "codopant": null, "share": 50, "cations": 12}, "added_cations_1e14_per_cm2": {"Ga": 10.88}, "method": "Learned potentials made this structure. NEP89 quenched the two films, and PET-MAD relaxed them, and then, with every mass set to 25 u, melted the middle of the stack at 5000 K, held it at 3200 K for 4.5 ps, cooled it to 1400 K in 9 ps and then to 100 K, and relaxed it. r²SCAN at 500 eV (PAW, Γ point, dipole correction) then relaxed it for up to 12 steps, towards 0.12 eV/Å. Atoms tagged 0 stayed where the potentials put them, and those tagged 2 moved as one body. The undoped stacks' and crystalline oxides' values were calculated beforehand in the DFT code, with the same PAW files. A threshold shift is the vacuum step of a blank, which is the same stack with a layer of HfO₂, less this stack's. The blank's layer has as many cations as this one. What HSE06 adds to the blank is taken from a blank with eight. No cell was tested for whether bonds still join the silica to the hafnia.", "check_against_measurements": "At this dose the method failed its check. With La, Al and Y, mean shifts from the blank were 0.37 V off, where predicting no shift gives 0.29, though the three came out in the measured order. From the stack with no layer, which wasn't the check's zero, they were 0.20 V off. The measured values were interpolated or scaled from other doses, and the other elements and quantities are unchecked at this one. No measured shift was compared for Ga.", "limits": "There is no silicon channel, gate metal or fixed charge, and the layer was put at the interface by hand. The potentials have no explicit long-range electrostatics. PET-MAD's energies favour large dipoles more than r²SCAN's do, so it probably exaggerates differences between layers. The slab's free faces can set its gap. The melt's height is fixed by an assumed volume for each oxide, which the added thickness mostly repeats.", "note": "This is one small glass. Its step scatters from glass to glass by 0.6 to 1.2 V, depending on the layer, so only the mean of many is a prediction. A state's shares are as the DFT code divides it among the atoms, and another division would give other shares.", "zero_of_the_shifts": "The blank only adds HfO₂ to HfO₂, which should shift nothing, yet its vacuum step lies 0.41 ± 0.05 V from that of the stack with no layer, for an unknown cause. So the zero of these shifts is unsure by about that much, and those from the blank were mostly more negative than the measured ones.", "threshold_shift_of_all_cells_V": {"mean": 0.132, "standard_error": 0.076, "cells": 128, "mean_from_the_stack_with_no_layer": 0.542}, "r2SCAN": {"vacuum_step_hafnia_less_silica_eV": -2.006, "slab_gap_eV": 3.729, "highest_filled_state_shares": {"Si": 0.02, "O": 0.96, "Hf": 0.0, "Ga": 0.02}, "lowest_empty_state_shares": {"Si": 0.03, "O": 0.58, "Hf": 0.07, "Ga": 0.32}, "threshold_shift_V": 0.743, "largest_force_left_eV_per_angstrom": 0.107, "dopants": {"Ga": {"effective_coordination_number": 3.87, "oxygen_bond_angstrom": 1.869, "share_of_its_oxygens_on_Si": 0.5, "share_of_its_oxygens_on_Hf": 0.58}}, "Si_O_Si_bridges": 37, "oxygens_on_one_Si": 22, "O_O_bonds": 0}, "structure_from_the_learned_potentials": {"cell_angstrom": [10.5, 10.5, 30.0], "elements": "Si Si O O Si O Si O Si Si O O O O O O Si O O Si O O Si O O O O O Si O O O O Si O O Si Si O O Si O Si Si O O Si Si O O O O O O Si O O O O O O O Si O O Si O Si Si O O Si O O O Hf Hf O Hf Hf O Hf Hf O O O O O O Hf O O O O O O O O O Hf Hf O O O Hf Hf O O O Hf O O O O Hf O Hf O O Hf Hf O Hf Hf Hf Hf O O O O O Hf O Hf O O O O O Hf O O O Hf Ga Ga O O O O Ga O O Ga O O O Ga Ga O Ga Ga O O O Ga O Ga O O O Ga O Ga", "tags": "101011110001111000100001101100000001100111100011101010011100011000010001112212221112122122111221222121121112122221211122121121211122221121211122111111111111111111111111111111", "positions_angstrom": [[4.11, 4.644, 12.207], [3.743, 7.962, 6.362], [2.34, 5.603, 17.106], [6.683, 7.696, 8.257], [9.334, 5.14, 13.777], [1.099, 7.589, 9.792], [7.344, 8.374, 10.977], [2.723, 5.629, 9.394], [7.82, 4.75, 7.415], [2.595, 2.684, 7.692], [5.491, 1.182, 6.529], [2.502, 4.859, 12.261], [0.459, 0.454, 14.782], [3.93, 8.672, 12.308], [6.714, 9.634, 10.137], [7.615, 5.301, 8.934], [2.109, 6.927, 8.672], [10.08, 1.79, 8.528], [8.925, 8.058, 10.696], [6.416, 6.373, 9.142], [4.412, 10.348, 8.491], [3.906, 3.559, 8.011], [4.159, 0.345, 6.954], [9.409, 5.47, 15.421], [6.521, 7.713, 14.874], [9.396, 4.462, 7.252], [8.118, 0.749, 17.927], [4.729, 0.452, 11.039], [6.806, 7.455, 6.646], [1.114, 6.364, 7.54], [6.284, 1.548, 9.025], [2.072, 2.208, 9.128], [2.573, 7.153, 5.51], [4.028, 4.717, 9.132], [5.128, 5.672, 8.479], [0.306, 4.0, 10.202], [10.168, 8.396, 9.717], [6.64, 1.864, 7.46], [7.368, 5.939, 6.39], [4.515, 3.397, 13.166], [0.676, 0.092, 11.188], [4.506, 4.278, 10.628], [3.548, 5.785, 16.085], [9.496, 8.738, 6.718], [3.752, 9.564, 6.062], [1.523, 3.654, 7.018], [3.628, 10.242, 12.0], [0.541, 2.481, 9.691], [6.487, 6.988, 10.634], [0.493, 5.216, 5.322], [2.157, 2.33, 15.095], [6.892, 3.44, 7.183], [3.41, 0.603, 13.353], [9.544, 8.254, 8.279], [1.056, 6.641, 5.948], [10.27, 5.943, 12.714], [0.039, 9.945, 9.873], [0.383, 1.666, 11.094], [3.296, 7.754, 7.927], [2.926, 1.389, 6.801], [8.011, 1.134, 7.062], [10.365, 9.967, 12.439], [0.157, 9.526, 13.952], [10.473, 7.84, 5.765], [5.292, 7.533, 6.03], [9.605, 1.288, 7.034], [10.063, 10.273, 6.652], [5.546, 0.216, 9.668], [0.107, 3.94, 6.314], [7.954, 8.522, 6.175], [10.096, 2.412, 5.926], [4.516, 0.569, 17.169], [3.336, 2.038, 20.71], [8.416, 7.447, 18.956], [1.892, 4.066, 22.861], [8.611, 0.565, 24.242], [6.931, 2.202, 19.045], [4.61, 7.571, 22.667], [3.365, 0.568, 24.252], [6.026, 2.317, 23.142], [5.945, 7.687, 19.09], [9.203, 4.228, 17.27], [2.618, 0.139, 15.113], [9.862, 4.07, 22.656], [0.507, 2.439, 21.057], [9.861, 0.568, 22.66], [4.661, 2.321, 24.618], [5.604, 9.247, 21.192], [4.61, 0.571, 22.664], [0.778, 5.818, 23.142], [8.786, 9.473, 20.135], [3.927, 8.986, 15.144], [6.559, 0.318, 19.702], [9.859, 7.569, 22.657], [1.891, 7.569, 22.862], [8.121, 4.068, 19.069], [9.909, 2.32, 24.616], [7.469, 9.318, 24.666], [7.468, 5.813, 24.671], [7.389, 9.276, 18.57], [6.025, 9.318, 23.144], [5.584, 4.286, 18.812], [3.257, 6.111, 20.036], [2.218, 2.318, 24.678], [9.819, 7.555, 20.451], [9.829, 0.592, 20.588], [7.436, 5.633, 17.212], [2.219, 9.318, 24.677], [0.595, 9.315, 21.085], [3.363, 7.568, 24.254], [7.14, 0.567, 22.85], [4.611, 4.075, 22.667], [1.89, 0.568, 22.864], [3.449, 9.397, 19.947], [0.778, 2.317, 23.146], [5.792, 2.502, 20.868], [7.084, 5.938, 19.408], [5.694, 5.8, 20.98], [9.91, 9.314, 24.617], [8.614, 7.564, 24.243], [9.573, 4.032, 20.566], [7.467, 2.315, 24.665], [4.742, 0.524, 20.531], [4.538, 7.62, 20.53], [0.777, 9.317, 23.145], [1.507, 5.626, 18.873], [7.141, 4.068, 22.852], [4.872, 1.523, 18.431], [8.545, 2.117, 20.446], [1.657, 8.928, 14.161], [7.137, 7.565, 22.858], [3.363, 4.067, 24.253], [9.909, 5.815, 24.613], [8.614, 4.065, 24.241], [0.499, 5.714, 20.834], [7.766, 5.337, 13.435], [4.66, 5.818, 24.628], [0.945, 0.637, 19.224], [2.217, 5.818, 24.673], [4.285, 4.05, 20.423], [0.949, 7.76, 19.108], [8.504, 5.839, 20.843], [4.662, 9.32, 24.623], [6.023, 5.815, 23.15], [5.956, 4.468, 16.953], [6.527, 6.669, 13.198], [4.409, 4.306, 15.926], [0.14, 3.838, 18.785], [9.529, 8.543, 14.499], [2.228, 10.266, 11.189], [8.136, 1.392, 16.201], [10.104, 5.994, 17.726], [9.662, 2.557, 16.156], [3.916, 2.836, 14.733], [4.906, 5.984, 12.728], [4.76, 6.62, 16.794], [3.035, 6.325, 14.68], [5.262, 8.255, 16.127], [7.78, 9.09, 14.666], [10.118, 3.631, 13.58], [0.783, 4.738, 11.801], [3.253, 7.866, 13.775], [7.686, 0.392, 14.811], [5.601, 9.767, 17.225], [2.975, 0.04, 17.172], [0.351, 2.395, 14.728], [7.177, 8.381, 12.597], [1.804, 2.274, 19.706], [2.615, 3.861, 19.244], [8.11, 8.611, 16.711], [4.555, 1.34, 15.713], [8.878, 6.953, 16.652], [7.145, 2.969, 16.919], [1.694, 9.41, 19.493]]}, "structure_after_r2SCAN": {"cell_angstrom": [10.5, 10.5, 30.0], "elements": "Si Si O O Si O Si O Si Si O O O O O O Si O O Si O O Si O O O O O Si O O O O Si O O Si Si O O Si O Si Si O O Si Si O O O O O O Si O O O O O O O Si O O Si O Si Si O O Si O O O Hf Hf O Hf Hf O Hf Hf O O O O O O Hf O O O O O O O O O Hf Hf O O O Hf Hf O O O Hf O O O O Hf O Hf O O Hf Hf O Hf Hf Hf Hf O O O O O Hf O Hf O O O O O Hf O O O Hf Ga Ga O O O O Ga O O Ga O O O Ga Ga O Ga Ga O O O Ga O Ga O O O Ga O Ga", "tags": "101011110001111000100001101100000001100111100011101010011100011000010001112212221112122122111221222121121112122221211122121121211122221121211122111111111111111111111111111111", "positions_angstrom": [[4.096, 4.549, 12.15], [3.743, 7.962, 6.362], [2.192, 5.492, 16.892], [6.683, 7.696, 8.257], [9.281, 5.076, 13.602], [1.105, 7.598, 9.794], [7.353, 8.396, 10.937], [2.722, 5.627, 9.398], [7.82, 4.75, 7.415], [2.595, 2.684, 7.692], [5.491, 1.182, 6.529], [2.483, 4.689, 12.195], [0.367, 0.344, 14.725], [3.872, 8.616, 12.185], [6.727, 9.64, 10.095], [7.615, 5.301, 8.934], [2.109, 6.927, 8.672], [10.08, 1.79, 8.528], [8.926, 8.053, 10.688], [6.416, 6.373, 9.142], [4.412, 10.348, 8.491], [3.906, 3.559, 8.011], [4.159, 0.345, 6.954], [9.261, 5.392, 15.25], [6.448, 7.578, 14.739], [9.396, 4.462, 7.252], [7.993, 0.69, 17.747], [4.734, 0.425, 11.022], [6.806, 7.455, 6.646], [1.114, 6.364, 7.54], [6.284, 1.548, 9.025], [2.072, 2.208, 9.128], [2.573, 7.153, 5.51], [4.028, 4.717, 9.132], [5.128, 5.672, 8.479], [0.276, 4.007, 10.114], [10.171, 8.397, 9.708], [6.64, 1.864, 7.46], [7.368, 5.939, 6.39], [4.546, 3.296, 13.074], [0.655, 0.1, 11.136], [4.533, 4.228, 10.589], [3.411, 5.663, 15.883], [9.496, 8.738, 6.718], [3.752, 9.564, 6.062], [1.523, 3.654, 7.018], [3.593, 10.195, 11.91], [0.539, 2.481, 9.665], [6.487, 6.996, 10.64], [0.493, 5.216, 5.322], [2.051, 2.223, 14.944], [6.892, 3.44, 7.183], [3.347, 0.536, 13.273], [9.544, 8.254, 8.279], [1.056, 6.641, 5.948], [10.3, 5.901, 12.635], [0.006, 9.957, 9.829], [0.39, 1.68, 11.081], [3.296, 7.754, 7.927], [2.926, 1.389, 6.801], [8.011, 1.134, 7.062], [10.328, 9.959, 12.366], [0.072, 9.438, 13.862], [10.473, 7.84, 5.765], [5.292, 7.533, 6.03], [9.605, 1.288, 7.034], [10.063, 10.273, 6.652], [5.549, 0.217, 9.649], [0.107, 3.94, 6.314], [7.954, 8.522, 6.175], [10.096, 2.412, 5.926], [4.406, 0.446, 17.021], [3.203, 1.96, 20.475], [8.275, 7.38, 18.78], [1.745, 3.99, 22.647], [8.465, 0.489, 24.029], [6.806, 2.132, 18.852], [4.463, 7.495, 22.453], [3.218, 0.491, 24.038], [5.879, 2.24, 22.928], [5.804, 7.601, 18.87], [9.072, 4.15, 17.072], [2.516, 0.018, 14.996], [9.716, 3.993, 22.443], [0.386, 2.356, 20.846], [9.714, 0.492, 22.446], [4.514, 2.244, 24.405], [5.474, 9.162, 20.975], [4.464, 0.495, 22.451], [0.632, 5.741, 22.928], [8.649, 9.392, 19.97], [3.848, 8.875, 15.009], [6.452, 0.254, 19.539], [9.713, 7.492, 22.444], [1.744, 7.493, 22.648], [7.992, 3.991, 18.877], [9.762, 2.244, 24.403], [7.322, 9.242, 24.452], [7.321, 5.737, 24.458], [7.255, 9.204, 18.4], [5.879, 9.241, 22.93], [5.45, 4.206, 18.604], [3.126, 6.051, 19.807], [2.071, 2.241, 24.464], [9.691, 7.481, 20.239], [9.688, 0.519, 20.364], [7.308, 5.562, 17.029], [2.072, 9.242, 24.463], [0.475, 9.253, 20.869], [3.216, 7.491, 24.04], [6.994, 0.491, 22.637], [4.464, 3.998, 22.453], [1.744, 0.491, 22.65], [3.312, 9.319, 19.749], [0.631, 2.241, 22.932], [5.652, 2.43, 20.662], [6.957, 5.859, 19.209], [5.554, 5.725, 20.77], [9.763, 9.237, 24.403], [8.468, 7.488, 24.03], [9.445, 3.958, 20.356], [7.32, 2.239, 24.452], [4.61, 0.442, 20.32], [4.403, 7.548, 20.307], [0.63, 9.24, 22.932], [1.373, 5.559, 18.658], [6.994, 3.991, 22.638], [4.758, 1.427, 18.254], [8.423, 2.049, 20.255], [1.572, 8.83, 14.039], [6.99, 7.489, 22.645], [3.216, 3.991, 24.039], [9.763, 5.738, 24.4], [8.467, 3.988, 24.028], [0.372, 5.644, 20.626], [7.747, 5.312, 13.151], [4.514, 5.742, 24.415], [0.804, 0.566, 19.0], [2.071, 5.742, 24.459], [4.152, 3.974, 20.205], [0.817, 7.7, 18.897], [8.376, 5.759, 20.644], [4.516, 9.244, 24.409], [5.877, 5.739, 22.936], [5.816, 4.417, 16.744], [6.476, 6.618, 13.028], [4.258, 4.185, 15.747], [0.014, 3.753, 18.577], [9.438, 8.454, 14.385], [2.204, 10.257, 11.091], [8.004, 1.325, 16.014], [9.96, 5.926, 17.556], [9.535, 2.485, 15.973], [3.815, 2.678, 14.562], [4.831, 5.93, 12.667], [4.64, 6.475, 16.599], [2.885, 6.239, 14.502], [5.184, 8.121, 15.976], [7.669, 9.006, 14.466], [10.03, 3.557, 13.437], [0.778, 4.696, 11.709], [3.182, 7.776, 13.625], [7.583, 0.306, 14.634], [5.485, 9.659, 17.073], [2.865, -0.089, 17.04], [0.25, 2.292, 14.57], [7.147, 8.406, 12.553], [1.664, 2.204, 19.474], [2.47, 3.803, 19.06], [7.979, 8.542, 16.554], [4.443, 1.214, 15.578], [8.744, 6.886, 16.465], [7.014, 2.901, 16.722], [1.565, 9.352, 19.265]]}, "run_times": ["melt and quench of 2 cells with the learned potential PET-MAD, 64 runs (174 atoms): 2,351 to 6,699 s each on 4 vCPUs (AMD EPYC, Intel Xeon).", "r²SCAN relaxation, 128 runs (174 atoms): 99 to 1,350 s each on 16 vCPUs (AMD EPYC, Intel Xeon).", "HSE06 single point, 4 runs (174 atoms): 418 to 975 s each on 16 vCPUs (AMD EPYC, Intel Xeon)."]}